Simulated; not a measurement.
{"formula": "InGa7N8", "space_group": "Cm", "property": "point defect", "of": {"defect": "Mg on In's site"}, "method": {"name": "DD-RSH-CAM supercell at one k-point, with the atoms held where r²SCAN left them after a search in PBEsol, and corrected for its size", "program": "VASP 6.6.1, with our DFT code for the band gap and the permittivities, and pydefect 0.10.1 for the correction", "known_error": "Four deep acceptors' levels were 0.4 to 1.2 eV deeper than measured."}, "notes": ["Charges from +1 to −1 were calculated, in a supercell of 64 atoms whose images lie 10.0 Å apart. There, at one mean-value k-point, away from Γ, VASP relaxed six defect structures with PBEsol, and then, with r²SCAN, the best at each charge that the defect held. A relaxation stops, often at its first step in the second functional, once it is predicted to gain under 4 meV more in the first or 8 meV in the second, and that gain is counted. One that runs out of steps may have up to 50 meV left. The size correction (after Kumagai and Oba) uses a static permittivity of 10.0 to 11.0 by axis.", "Only the nearest neighbours are listed, so longer bonds may be left out.", "A shallow level's depth isn't the hybrid's own, since the model takes its mass and permittivity from the study in r²SCAN.", "The remaining notes are on the crystal's structure and ground state.", "The gap in r²SCAN is typically 20 to 30% too narrow, by our tests."], "caution": "Some of these results are doubtful; see the notes after them.", "values": {"host_band_gap_eV": 3.06, "stable_charges": [0, -1], "transition_levels": [{"charges": "0/-1", "above_valence_band_eV": 0.12, "below_conduction_band_eV": 2.94, "kind": "shallow acceptor"}]}, "structure": {"cell": {"a": 10.509, "b": 6.455, "c": 7.669, "beta": 133.15}, "sites": [["In", "2a", 0, 0, 0], ["Ga", "2a", 0.0865, 0, 0.6668], ["Ga", "2a", 0.501, 0, 0.0054], ["Ga", "2a", 0.578, 0, 0.6665], ["Ga", "4b", 0.2498, 0.2524, 0.5026], ["Ga", "4b", 0.3363, 0.2496, 0.1729], ["N", "2a", 0.2018, 0, 0.0009], ["N", "2a", 0.2747, 0, 0.6686], ["N", "2a", 0.69, 0, 0.0039], ["N", "2a", 0.7544, 0, 0.6489], ["N", "4b", 0.0246, 0.2636, 0.1807], ["N", "4b", 0.4376, 0.2522, 0.5038]], "relaxed_in": "r²SCAN", "starting_structure": "an ordered model of a disordered alloy, made by putting other elements into a structure from the Materials Project or the Crystallography Open Database and relaxing it with the learned potential PET-OMat"}, "ground_state": {"method": "r²SCAN", "program": "our DFT code", "energy_above_hull_meV_per_atom": 30, "magnetic_order": "none"}, "notes_on_the_results": {"notes": ["VASP then ran DD-RSH-CAM on two of the defect's structures and on the perfect cell, with the atoms held. Those are the states that were stable in r²SCAN or might become so, and the hybrid hasn't tested any other charge. The valence-band top is the perfect cell's highest level, moved by r²SCAN's step from its k-point to the true top, and the gap of 3.1 eV is DD-RSH-CAM's by our DFT code. DD-RSH-CAM's share of exact exchange falls from 100% at short range to 18% at long range, which is the inverse of the crystal's electronic permittivity, and is half way between at 0.3 Å.", "As the Fermi level rises through the gap, the defect's charge goes from 0 to −1. (0/−1) is shallow: no deeper state of its hole was found, and a hydrogen-like model with a calculated band mass of 0.91 free-electron masses binds it by roughly 0.12 eV. No positive state was found to be stable in the gap.", "Counting from the valence-band top, the study from r²SCAN's energies, in HSE06's gap of 2.7 eV, has (0/−1) shallow, about 0.12 eV from the valence-band top by a hydrogen-like model.", "At a charge of −1, it has 4 N at 2.02 to 2.04 Å, where In had 4 N at 2.10 Å.", "In DD-RSH-CAM some of the charge is in a band at a charge of 0, so that state is left out.", "These further numbers aren't settled. A state at a charge of 0 isn't counted, since some of the charge is in a band. If it is counted, then by DD-RSH-CAM's own states, at 0 and −1, (0/−1) lies 0.52 eV above the valence-band top. The energy of so spread a hole depends on the cell. At its one k-point, the perfect crystal's highest filled level lies 0.12 eV below the valence-band top, and the hole gains up to 0.35 eV by exchange with itself."]}, "run_times": {"this_property": ["Our DFT code, r²SCAN DFPT permittivity and Born charges with their ground state (16 atoms, 96 k-points, 336-point k-mesh for the density and further k-points of its own for the field's response): 64 s on 16 vCPUs (AMD EPYC).", "Our DFT code, RPA@r²SCAN dielectric matrix at one q-point with its ground state (16 atoms, 3 k-points, 792 empty bands, 150 eV screening cutoff): 16 s on 16 vCPUs (AMD EPYC).", "Our DFT code, DD-RSH-CAM single point (16 atoms, 45 k-points): 71 s on 16 vCPUs (AMD EPYC).", "Our DFT code, r²SCAN single point (16 atoms, 45 k-points): 10 s on 4 vCPUs (AMD EPYC).", "Our DFT code, HSE06 single point (16 atoms, 45 k-points): 62 s on 16 vCPUs (AMD EPYC).", "Our DFT code, r²SCAN single point with band energies (16 atoms, 100 k-points, bands at 4 k-points): 15 s on 4 vCPUs (AMD EPYC).", "Our DFT code, r²SCAN DFPT Γ-point phonons, permittivity and Born charges with their ground state (16 atoms, 96 k-points, 336-point k-mesh for the density and further k-points of its own for the field's response): 2.1 min on 16 vCPUs (AMD EPYC).", "pydefect, finite-size charge corrections, 8 runs: 2 s each on 4 vCPUs, summing to 16 s.", "Its runs, timed or not, include those on the perfect crystal, and the semilocal search for the defect's structures."]}}